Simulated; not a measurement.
{"formula": "Sr7W4O19", "space_group": "C2/m", "property": "spin–orbit splittings at the band edges", "method": {"name": "r²SCAN with spin–orbit coupling", "program": "dft", "known_error": "In our tests on 11 semiconductors with no atom heavier than tellurium, r²SCAN's split-off energies were typically 5% under the measured ones (in Carrier and Wei, arXiv:cond-mat/0403409), while its gaps are usually too narrow, and its spin splittings have had only one test against measurement (Sakano et al., arXiv:1205.3005)."}, "notes": ["The bands, and so the gap, were made self-consistent with spin–orbit coupling, with no atom moved.", "The crystal has an inversion, which with time reversal keeps every level twofold, so no band's spins are split.", "Coordinates of k are in the reciprocal axes of the conventional cell.", "The remaining notes are on the crystal's structure and ground state.", "In a wide-gap oxide of Ti, V, Nb, Ta, Mo or W, the gap in r²SCAN is typically 0 to 15% below the measured edge of absorption, by our tests."], "structure": {"cell": {"a": 13.728, "b": 5.597, "c": 10.442, "beta": 98.17}, "sites": [["Sr", "2a", 0, 0, 0], ["Sr", "4i", 0.0829, 0, 0.6615], ["Sr", "4i", 0.2924, 0, 0.9125], ["Sr", "4i", 0.3604, 0, 0.5474], ["W", "4i", 0.1748, 0, 0.2825], ["W", "4i", 0.4638, 0, 0.1808], ["O", "2b", 0, 0.5, 0], ["O", "4i", 0.1007, 0, 0.4277], ["O", "4i", 0.1949, 0, 0.1118], ["O", "4i", 0.4535, 0, 0.3559], ["O", "8j", 0.0713, 0.2598, 0.2149], ["O", "8j", 0.1219, 0.2549, 0.8706], ["O", "8j", 0.2426, 0.2582, 0.6539]], "relaxed_in": "r²SCAN", "starting_structure": "a calculated one from the Materials Project"}, "values": {"r²SCAN_gap_without_the_coupling_eV": 3.21, "r²SCAN_gap_with_the_coupling_eV": 3.17, "valence_top_at": "zone-boundary point k = (0, 0, 0.5)", "conduction_bottom_at": "zone-boundary point k = (1, 0, 0)", "valence_spin_splitting_meV": 0, "valence_spin_splitting_coefficient_α_eV_Å": 0, "conduction_spin_splitting_meV": 0, "conduction_spin_splitting_coefficient_α_eV_Å": 0}, "ground_state": {"method": "r²SCAN", "program": "dft", "energy_above_hull_meV_per_atom": 4, "magnetic_order": "none"}, "notes_on_the_results": {"notes": ["Without the coupling, neither edge is a threefold level that lies clear of the other bands, so no split-off energy is given."]}, "run_times": {"this_property": ["r²SCAN+SOC single point with band energies (30 atoms, 30 k-points, with a search for the band edges over many further k-points): 32 s on 16 vCPUs (AMD EPYC)."]}}